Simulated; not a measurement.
{"material": "VP on AlN(0001)", "family": "contacts to nitride semiconductors", "design": {"semiconductor": "AlN", "face": "(0001)", "contact": "VP"}, "name": "VP on AlN(0001)", "semiconductor": "AlN", "semiconductor_face": "(0001)", "contact": "VP", "contact_structure": "relaxed from COD 1539250", "contact_space_group": "P6_3/mmc", "spin": "none, so any magnetic order is left out", "terminating_element": null, "segregated_element": null, "method": "Periodic cells of alternating semiconductor and contact, each with two interfaces and its own orientation of the contact, which takes the strain. The learned potential PET-MAD chose each cell's endings and arrangement. Our DFT code then relaxed all but the semiconductor's middle in r²SCAN (PAW, 480 eV). A barrier joins r²SCAN's Fermi level to the bulk's HSE06 band edges through the electrostatic potential in that middle, with spin–orbit coupling in the valence edge. It is the named face's, and the interface energy is the mean of that face's and the opposite one's. The interface energy is against the bulk semiconductor and the strained contact, whose strain energy is the learned potential's, at the chemical potentials given, which are in the middle of any range that is left free, and against the pure element for any added atoms. That with no reservoir has each cell at the potentials that favour it least, of those that the two crystals allow. A relaxation has settled once its forces are under 0.12 eV/Å and the next step promises under 0.03 eV, or once they are under 0.35 eV/Å and two steps have gained under 0.03 eV.", "check_against_measurements": {"summary": "This method failed its comparison with measurements on such contacts. Against published electron barriers of 13 contacts on GaN and AlN, it was 1.16 eV off (root mean square), though studies of n-type and p-type layers differ by more than that among themselves. Within one study, the difference between two contacts was 1.00 eV off, which is worse than the 0.42 eV of predicting none. AlGaN₂, BN, most compounds and interface energies are unchecked. That comparison came before the search was made to favour stoichiometric faces, and a rerun of most of its cases was still worse than predicting none. The calculated gaps of GaN and AlN are 3.15 and 5.61 eV, against a measured 3.43 (Liu et al., MRS Proceedings) and 6.02 (Physical Review B 82, 075208, 2010). So these values are this method's, and aren't known to be a real contact's.", "properties": {}}, "notes": ["with one cell, the barrier is that of the arrangement found, and another search could give a different one", "on this polar face the barrier is rough, as the potential's slope in the semiconductor's middle is followed in a straight line to the face", "every interface is clean and at 0 K; the search lets the outer 3 to 4 Å of each crystal mix, which for a reactive metal can take up most or all of the contact, as that may be only 11 Å thick", "the search is short and can miss the lowest arrangement, and the barriers have no image lowering or band bending", "the k-mesh is shifted to leave out the zone's centre, so states at a band's very edge aren't sampled; a negative barrier means that the Fermi level lies in the band, and its size is rough", "VASP supplied the band edges' small steps from the k-mesh to the true extrema, and the spin–orbit shift", "in choosing the cells, any more or less N than a stoichiometric face has was priced at whichever end of the semiconductor's range of chemical potentials favours it least", "the search could add or remove outer atoms, so the element that meets the contact needn't be the one that usually ends this face"], "electron_barrier_eV": 2.72, "hole_barrier_eV": 2.89, "hse06_band_gap_eV": 5.61, "interface_energy_J_per_m2": 2.08, "interface_energy_with_no_reservoir_J_per_m2": 2.08, "values_are": "means over the cells", "cells_without_a_result": 0, "barrier_standard_error_eV": 0.27, "barrier_standard_error_is": "from the 0.27 eV by which such a contact's cells usually scatter", "chemical_potentials_against_the_elements_eV": {"Al": -1.63, "N": -1.63, "V": -0.89, "P": -0.89}, "cells": [{"contact_face": "(0001)", "contact_strains_percent": [-1.3, -1.3], "area_angstrom2": 25.1, "formula": "Al27N27P15V15", "electron_barrier_eV": 2.72, "hole_barrier_eV": 2.89, "interface_energy_J_per_m2": 2.08, "rough_electron_barrier_at_the_opposite_face_eV": 0.78, "k_mesh": [6, 6, 1], "largest_force_eV_per_angstrom": 0.006, "relaxation_settled": true, "thickest_mixed_layer_angstrom": 0.0, "contact_atoms": 30, "contact_atoms_over_3.6_angstrom_from_the_semiconductors": 21, "structure_from_the_learned_potential": {"lattice_angstrom": [[0.0, 5.38, 0.0], [-4.659, -2.69, 0.0], [0.005, 1.797, 38.467]], "species": ["V", "V", "V", "P", "P", "P", "V", "V", "V", "N", "N", "N", "Al", "Al", "Al", "N", "N", "N", "Al", "Al", "Al", "N", "N", "N", "Al", "Al", "Al", "N", "N", "N", "Al", "Al", "Al", "N", "N", "N", "Al", "Al", "Al", "N", "N", "N", "Al", "Al", "Al", "N", "N", "N", "Al", "Al", "Al", "N", "N", "N", "Al", "Al", "Al", "N", "N", "N", "Al", "Al", "Al", "P", "P", "P", "V", "V", "V", "P", "P", "P", "V", "V", "V", "P", "P", "P", "V", "V", "V", "P", "P", "P"], "cartesian_positions_angstrom": [[-1.554, 0.893, -14.963], [-3.107, -1.797, -14.963], [-0.001, 3.583, -14.963], [-3.105, -0.004, -13.376], [-1.552, 2.686, -13.376], [0.001, -0.004, -13.376], [-3.104, -1.797, -11.845], [-1.552, 0.893, -11.845], [0.001, 3.583, -11.845], [-3.104, -0.004, -10.34], [-1.551, 2.686, -10.34], [-4.657, -2.694, -10.34], [-4.657, -0.9, -9.652], [-1.551, -0.9, -9.652], [-3.104, 1.79, -9.652], [-1.554, -0.898, -7.804], [0.0, 1.792, -7.804], [-3.106, 1.793, -7.804], [-1.553, 2.688, -7.158], [-3.107, -0.001, -7.158], [-0.001, -0.002, -7.158], [-3.106, -0.001, -5.293], [-0.0, -0.001, -5.293], [-1.553, 2.689, -5.293], [-0.0, 1.793, -4.66], [-1.553, 4.482, -4.66], [-3.106, 1.792, -4.66], [0.0, 1.793, -2.781], [-1.553, 4.483, -2.781], [-3.106, 1.793, -2.781], [-3.106, 0.0, -2.193], [0.0, 0.0, -2.193], [-1.553, 2.69, -2.193], [-3.106, 0.0, -0.294], [0.0, 0.0, -0.294], [-1.553, 2.69, -0.294], [0.0, 1.793, 0.294], [-1.553, 4.483, 0.294], [-3.106, 1.793, 0.294], [0.0, 1.793, 2.193], [-1.553, 4.483, 2.193], [-3.106, 1.793, 2.193], [-3.106, 0.0, 2.781], [0.0, 0.0, 2.781], [-1.553, 2.69, 2.781], [-3.106, -0.0, 4.69], [0.0, 0.0, 4.69], [-1.553, 2.69, 4.69], [-0.0, 1.794, 5.26], [-1.553, 4.484, 5.26], [-3.106, 1.793, 5.26], [-4.658, -0.895, 7.178], [-1.552, 4.485, 7.178], [-3.105, 1.795, 7.178], [-1.552, 2.692, 7.735], [-3.106, 0.002, 7.735], [0.0, 0.002, 7.735], [-1.553, 2.692, 9.666], [-3.105, 0.002, 9.666], [-4.658, -2.687, 9.666], [0.0, 1.796, 10.224], [-3.106, 1.795, 10.224], [-1.553, -0.894, 10.224], [-4.652, -0.898, 12.628], [-3.1, 1.791, 12.628], [-1.547, 4.481, 12.628], [-3.099, 0.001, 14.176], [-4.652, 2.69, 14.176], [-1.546, 2.69, 14.176], [-3.1, 3.586, 15.741], [-4.653, 0.897, 15.741], [-1.547, 0.897, 15.741], [-1.548, 2.691, 17.285], [-3.101, 0.001, 17.285], [-4.654, 2.691, 17.285], [-4.654, -0.896, 18.846], [-1.548, 4.484, 18.846], [-3.101, 1.794, 18.846], [-1.548, 2.69, 20.397], [-3.101, 0.001, 20.397], [-4.654, 2.69, 20.397], [-1.548, 0.897, 21.962], [-3.101, 3.587, 21.962], [-4.654, 0.897, 21.962]]}, "structure_relaxed_in_r2scan": {"lattice_angstrom": [[0.0, 5.38, 0.0], [-4.659, -2.69, 0.0], [0.001, 1.797, 38.524]], "species": ["V", "V", "V", "P", "P", "P", "V", "V", "V", "N", "N", "N", "Al", "Al", "Al", "N", "N", "N", "Al", "Al", "Al", "N", "N", "N", "Al", "Al", "Al", "N", "N", "N", "Al", "Al", "Al", "N", "N", "N", "Al", "Al", "Al", "N", "N", "N", "Al", "Al", "Al", "N", "N", "N", "Al", "Al", "Al", "N", "N", "N", "Al", "Al", "Al", "N", "N", "N", "Al", "Al", "Al", "P", "P", "P", "V", "V", "V", "P", "P", "P", "V", "V", "V", "P", "P", "P", "V", "V", "V", "P", "P", "P"], "cartesian_positions_angstrom": [[-1.549, 0.893, -14.932], [-3.102, -1.797, -14.932], [0.004, 3.583, -14.932], [-3.103, -0.003, -13.338], [-1.55, 2.686, -13.338], [0.003, -0.003, -13.338], [-3.104, -1.796, -11.84], [-1.551, 0.894, -11.84], [0.002, 3.584, -11.84], [-3.106, -0.001, -10.264], [-1.553, 2.689, -10.264], [-4.659, -2.691, -10.264], [-4.659, -0.898, -9.656], [-1.553, -0.898, -9.656], [-3.106, 1.792, -9.656], [-1.553, -0.897, -7.767], [-0.0, 1.792, -7.767], [-3.106, 1.792, -7.767], [-1.553, 2.689, -7.17], [-3.106, -0.001, -7.17], [-0.0, -0.001, -7.17], [-3.106, -0.0, -5.276], [-0.0, -0.0, -5.276], [-1.553, 2.689, -5.276], [-0.0, 1.793, -4.675], [-1.553, 4.483, -4.675], [-3.106, 1.793, -4.675], [0.0, 1.793, -2.781], [-1.553, 4.483, -2.781], [-3.106, 1.793, -2.781], [-3.106, 0.0, -2.193], [0.0, 0.0, -2.193], [-1.553, 2.69, -2.193], [-3.106, 0.0, -0.294], [0.0, 0.0, -0.294], [-1.553, 2.69, -0.294], [0.0, 1.793, 0.294], [-1.553, 4.483, 0.294], [-3.106, 1.793, 0.294], [0.0, 1.793, 2.193], [-1.553, 4.483, 2.193], [-3.106, 1.793, 2.193], [-3.106, 0.0, 2.781], [0.0, 0.0, 2.781], [-1.553, 2.69, 2.781], [-3.105, 0.0, 4.673], [0.0, 0.0, 4.673], [-1.553, 2.69, 4.673], [0.001, 1.793, 5.275], [-1.552, 4.483, 5.275], [-3.106, 1.793, 5.275], [-4.658, -0.896, 7.167], [-1.552, 4.483, 7.167], [-3.105, 1.793, 7.167], [-1.552, 2.69, 7.768], [-3.105, 0.0, 7.768], [0.001, 0.0, 7.768], [-1.551, 2.69, 9.663], [-3.105, 0.0, 9.663], [-4.658, -2.69, 9.663], [0.001, 1.794, 10.267], [-3.104, 1.794, 10.267], [-1.552, -0.896, 10.267], [-4.656, -0.896, 12.653], [-3.103, 1.794, 12.653], [-1.55, 4.483, 12.653], [-3.104, 0.0, 14.179], [-4.656, 2.69, 14.179], [-1.551, 2.69, 14.179], [-3.103, 3.587, 15.782], [-4.656, 0.897, 15.782], [-1.55, 0.897, 15.782], [-1.55, 2.69, 17.32], [-3.103, 0.0, 17.32], [-4.656, 2.69, 17.32], [-4.655, -0.897, 18.911], [-1.549, 4.483, 18.911], [-3.102, 1.793, 18.911], [-1.548, 2.689, 20.453], [-3.101, -0.001, 20.453], [-4.654, 2.689, 20.453], [-1.549, 0.896, 22.043], [-3.102, 3.586, 22.043], [-4.655, 0.896, 22.043]]}}], "run_times": ["structure search with the learned potential PET-MAD, 2 runs (84 to 195 atoms): 604 to 905 s each on 16 vCPUs (AMD EPYC).", "r²SCAN relaxation in our DFT code (84 atoms): 178 s on 16 vCPUs (AMD EPYC).", "r²SCAN single point in our DFT code (84 atoms): 212 s on 16 vCPUs (AMD EPYC)."]}